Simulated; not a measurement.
{"formula": "V2O5", "space_group": "C2/c", "property": "quasiparticle band gap", "method": {"name": "G₀W₀ from r²SCAN with the DFT code's correction for the incomplete basis, without phonons or spin–orbit coupling", "program": "The DFT code, with the basis correction from", "known_error": "In our tests on 28 compounds of Ti, V or Cr, G₀W₀ from r²SCAN with the basis correction and the self-energy's diagonal alone missed 9 measured band gaps by 0.3 eV on average (by 6% in the median) and by 0.9 at worst, and was too wide in 7 and too narrow in 2. It lay from 0.27 eV below to 2.61 eV above the 19 measured optical gaps, which excitons can lower, and differed from them by 32% in the median. Spin–orbit coupling was included in 24 of those tests."}, "notes": ["Coordinates of k are in the reciprocal axes of the conventional cell.", "The remaining notes are on the crystal's structure and ground state.", "A real form can lie above another if it is made at high pressure or temperature. DFT can also misrank two forms, as r²SCAN puts rutile above anatase, and hcp Co above bcc."], "caution": "Some of these results are doubtful; see the notes after them.", "structure": {"cell": {"a": 11.847, "b": 4.647, "c": 5.344, "beta": 103.82}, "sites": [["V", "8f", 0.1413, 0.239, 0.2401], ["O", "4e", 0, 0.1146, 0.25], ["O", "8f", 0.1094, 0.4378, 0.9822], ["O", "8f", 0.2039, 0.0679, 0.6327]], "relaxed_in": "r²SCAN", "starting_structure": "a calculated one from the Materials Project"}, "values": {"band_gap_eV": 2.26, "gap_type": "indirect", "valence_top_at": "near k = (0.22, 0, −0.11)", "conduction_bottom_at": "zone-boundary point k = (1, 0, 0)", "least_direct_gap_eV": 2.42, "least_direct_gap_at": "zone-boundary point k = (1, 0, 0)", "numerical_error_eV": 0.25, "quasiparticle_weight_at_valence_top": 0.7, "quasiparticle_weight_at_conduction_bottom": 0.71, "gap_between_the_same_states_in_r²SCAN_eV": 1.66, "gap_between_the_same_states_with_bare_exchange_eV": 13.2}, "measured": ["Measured on V2O5 (Pmmn): band gap 2.4 eV.", "Measured on V2O5 (orthorhombic layered (Pmmn)): optical gap 2.38 eV (optical reflectance).", "Measured on V2O5 (layered bulk V2O5, Pmmn): optical gap 2.35 eV (optical measurement from earlier literature).", "Measured on V2O5 (Pmmn): smallest direct gap 2.3 eV (powder, diffuse reflectance)."], "ground_state": {"method": "r²SCAN", "program": "dft", "energy_above_hull_meV_per_atom": 49, "band_gap_eV": 1.64, "magnetic_order": "none"}, "notes_on_the_results": {"notes": ["In r²SCAN the conduction-band bottom is at a point near k = (0.9, 0, −0.2), where G₀W₀'s band is too near its own bottom to tell which is lower.", "On 48 k-points, with the screening and the empty bands cut off at 100 eV, G₀W₀'s gap is an unconverged 2.54 eV between the final edge states. Extrapolating the mesh, from 24 and 48 points, changes that by 0.00 eV. The DFT code's own correction for the incomplete basis, taken from two further runs on that finer mesh, one without it and one with it and with the program's own choice of bands and screening cutoff, changes it by −0.28 eV. An edge lies between the mesh's points, where the correction is interpolated. The numerical error is about ±0.25 eV, mostly from the basis. The basis's share of that error isn't measured for this crystal, but is taken as 40% of the correction, and at least 0.25 eV.", "The compact d levels of V converge very slowly with the basis in GW, so where they form a band edge, the gap rests on the DFT code's correction for that basis, and may be off by a few tenths of an eV. Its accuracy isn't established for V, where the error may be larger.", "As is usual, this G₀W₀ takes only the self-energy's diagonal, and linearises the quasiparticle equation. The weights Z are from the runs without the basis correction.", "The DFT code gives the quasiparticle levels and their correction for the basis, and our own scripts extrapolate them in k-points and interpolate them onto a denser mesh of k-points.", "The remaining notes are on the crystal's structure and ground state.", "The crystal lies 49 meV per atom above another structure of this formula, one from our own calculations in space group P4/n.", "Another structure of this formula, a measured one (COD 2020756) in space group Pmmn, lies 37 meV per atom below the crystal."]}, "run_times": {"this_property": ["G₀W₀@r²SCAN quasiparticle energies with their ground state (14 atoms, 24 k-points, 380 bands, 100 eV screening cutoff): 27 s on 4 vCPUs (AMD EPYC).", "G₀W₀@r²SCAN quasiparticle energies with their ground state (14 atoms, 48 k-points, 380 bands, 100 eV screening cutoff): 18 s on 16 vCPUs (AMD EPYC).", "r²SCAN single point with band energies (14 atoms, 64 k-points, bands at 17 k-points): 12 s on 4 vCPUs (AMD EPYC).", "G₀W₀@r²SCAN quasiparticle energies without the basis correction, with their ground state (14 atoms, 48 k-points, 380 bands, 100 eV screening cutoff): 38 s on 4 vCPUs (Intel Xeon).", "G₀W₀@r²SCAN quasiparticle energies with the basis correction, with their ground state (14 atoms, 48 k-points, 268 bands, 100 eV screening cutoff): 45 s on 4 vCPUs (Intel Xeon).", "Together these used 13 vCPU-minutes."]}}